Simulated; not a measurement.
{"formula": "YNiSn", "space_group": "Pnma", "property": "surface energy and work function", "of": {"face": "(1 0 1)", "termination": "Y, with YNiSn at 0.15 Å beneath it as cut"}, "method": {"name": "r²SCAN on a slab", "program": "dft", "known_error": "In our r²SCAN tests, work functions were 0.2 eV too low on average and up to 0.7 (37 faces of 16 crystals), and five elements' mean surface energies within 21% of measurement; compounds' are untested."}, "notes": ["The slab has no spin, so any moment that Ni would take up at the face is left out.", "The surface stress is rough: in our test on one face of a metal, it went from 0.8 to 1.9 N/m with the mesh and the thickness.", "The cut breaks 12.9 Y–Ni (3.02 to 3.29 Å), 12.9 Y–Sn (3.20 Å), 4.3 Ni–Sn (2.63 Å) and 4.3 Y–Y (3.64 Å) bonds per nm², for the two new faces together.", "The slab is bare and stoichiometric. A learned potential (PET-OMat) chose its cut and starting positions, from which r²SCAN relaxed it. A reconstruction may have been missed, and no other thickness was tried.", "The values leave out spin–orbit coupling."], "caution": "The crystal's structure or ground state is in some doubt; see the notes after the results.", "structure": {"cell": {"a": 7.145, "b": 4.448, "c": 7.646}, "sites": [["Y", "4c", 0.0132, 0.25, 0.2029], ["Ni", "4c", 0.302, 0.25, 0.915], ["Sn", "4c", 0.1904, 0.25, 0.5871]], "relaxed_in": "r²SCAN", "starting_structure": "a measured one from the Crystallography Open Database", "slab": {"atoms": 24, "thickness_A": 10.4, "surface_cell": {"a": 4.45, "b": 10.46, "gamma": 90.0}}}, "values": {"surface_energy_J_per_m2": 1.12, "work_function_eV": 3.18, "tensile_surface_stress_averaged_over_directions_N_per_m": 0.3, "outer_atoms_move_out_from_slab_middle_A": {"Y": -0.15}}, "ground_state": {"method": "r²SCAN", "program": "dft", "energy_above_hull_meV_per_atom": 0, "magnetic_order": "none"}, "notes_on_the_results": {"notes": ["The remaining notes are on the crystal's structure and ground state.", "Learned potentials relaxed some other structures of this formula and put them higher, and DFT didn't calculate them, so one may still be lower."]}, "run_times": {"this_property": ["The learned potential PET-OMat, first guess at the structure, which DFT may not use (12 atoms): 10 s on 4 vCPUs (AMD EPYC).", "The learned potential PET-OMat, screening and relaxations of candidate slabs, 3 runs (at most 112 atoms): from 33 s (1 face) to 2.3 min (13 faces) on 16 vCPUs, summing to 3.7 min.", "r²SCAN relaxation in a fixed cell, 2 runs (24 atoms, cell with vacuum, 5 steps): 23 s (36 k-points) and 28 s (45 k-points) on 16 vCPUs (AMD EPYC 9R45).", "r²SCAN single point (24 atoms, 78 k-points, cell with vacuum): 3 s on one H100 GPU.", "r²SCAN single point, 2 runs (12 atoms): 70 s (1,014 k-points) and 4.1 min (1,040 k-points) on 4 vCPUs.", "r²SCAN single point (24 atoms, 104 k-points, cell with vacuum): 84 s on 16 vCPUs (Intel Xeon).", "r²SCAN relaxation in a fixed cell (24 atoms, 54 k-points, cell with vacuum, 5 steps): 28 s on 16 vCPUs (AMD EPYC).", "r²SCAN single point, 2 runs: 11 s (12 atoms, 936 k-points) and 56 s (24 atoms, 104 k-points, cell with vacuum) on 16 vCPUs.", "Together these used 2.4 vCPU-hours and 3 s of an H100.", "These runs were for 3 cuts of its faces together."]}}